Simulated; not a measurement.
{"formula": "ZrRuRh2B", "space_group": "P4/mmm", "property": "relaxed structure and formation energy", "method": {"name": "r²SCAN", "program": "dft", "known_error": "On alloys and other crystals with few anions or none in our tests, it missed measured formation enthalpies by 0.05 eV per atom and volumes by 1.5% on average. Its competing phases and elements may have used any of our builds. Put on one zero, their energies agreed within 0.13 meV per atom in nine of ten, but about one magnetic run in fifty ended in another state."}, "notes": ["A learned potential took the relaxation's first steps, and DFT finished it. No distortion of lower symmetry was looked for, except any that an order of spins or orbitals brings, so the crystal may be unstable against one.", "The hull is built from a list of measured and predicted phases of these elements, in the same method. Most of those were relaxed by a learned potential and then loosely by DFT, which in a few left the potential's cell as it was.", "In our tests the cohesive energies of 22 transition metals missed by 0.4 eV per atom on average, and a compound carries its elements' errors in proportion.", "The states at the Fermi level are averaged over about 0.1 eV.", "Our list of phases has no other structure of this formula, so none was compared."], "values": {"formation_energy_eV_per_atom": -0.691, "energy_above_hull_meV_per_atom": 60, "cohesive_energy_eV_per_atom": 6.5, "band_gap_eV": 0.0, "states_at_fermi_level_per_eV_per_atom": 0.63, "unenhanced_sommerfeld_coefficient_mJ_per_K2_per_mol_of_atoms": 1.48, "density_g_per_cm3": 9.81, "volume_Å3_per_atom": 13.84, "magnetic_order": "none", "dimensions_of_bonding": 3, "is_polar": false, "nearest_neighbours_Å": {"Rh–B": 2.04, "Ru–B": 2.07, "Zr–Ru": 2.89}, "neighbours": {"Zr": "4 Ru at 2.89 Å and 8 Rh at 2.91 Å [cuboctahedron]", "Ru": "2 B at 2.07 Å (180° apart), 4 Zr at 2.89 Å and 8 Rh at 2.91 Å", "Rh": "2 B at 2.04 Å (180° apart), 4 Rh at 2.89 Å, 4 Zr at 2.91 Å and 4 Ru at 2.91 Å", "B": "4 Rh at 2.04 Å and 2 Ru at 2.07 Å [BRh₄Ru₂ octahedron]"}, "lowest_mixture_of_other_formulas": [{"formula": "Zr2Rh6B", "space_group": "Fm-3m", "share_of_atoms": 0.6, "formation_energy_eV_per_atom": -0.882, "structure_is_by_analogy": true}, {"formula": "Zr2Ru5B4", "space_group": "Pbam", "share_of_atoms": 0.367, "formation_energy_eV_per_atom": -0.605, "structure_is_by_analogy": true}, {"formula": "Ru", "share_of_atoms": 0.033}], "energy_above_that_mixture_meV_per_atom": 60}, "structure": {"cell": {"a": 4.09, "c": 4.136}, "sites": [["Zr", "1a", 0, 0, 0], ["Ru", "1c", 0.5, 0.5, 0], ["Rh", "2e", 0, 0.5, 0.5], ["B", "1d", 0.5, 0.5, 0.5]], "relaxed_in": "r²SCAN", "before_relaxation": {"source": "a calculated one from the Alexandria database", "space_group": "P4/mmm", "cell": {"a": 4.127, "c": 4.166}, "sites": [["Zr", "1a", 0, 0, 0], ["Ru", "1c", 0.5, 0.5, 0], ["Rh", "2e", 0, 0.5, 0.5], ["B", "1d", 0.5, 0.5, 0.5]]}}, "notes_on_the_results": {"notes": ["The formation energy is relative to ω-Zr (lower in r²SCAN than its usual form), hcp Ru, fcc Rh and α-rhombohedral B.", "No lower state came from starting with parallel or opposed spins."]}, "run_times": {"relaxation_and_ground_state": ["The learned potential PET-MAD, first guess at the structure, which DFT may not use (5 atoms): 12 s on 4 vCPUs (AMD EPYC).", "r²SCAN single point, 10 runs: from 7 s (5 atoms, 432 k-points, light settings) to 23 s (10 atoms, 216 k-points, spin-polarised, light settings) on 4 vCPUs (Intel Xeon), summing to 2.4 min.", "r²SCAN relaxation (5 atoms, 588 k-points, 6 steps): 13 s on 4 vCPUs (Intel Xeon).", "r²SCAN single point with band energies (5 atoms, 600 k-points, bands at 283 k-points): 15 s on 4 vCPUs (Intel Xeon).", "Together these used 12 vCPU-minutes."]}}